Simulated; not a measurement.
{"what": "The passage of one Nb atom through monolayer 1H-WS₂ with no defect.", "series": ["Metals through monolayer 1H-WS₂ with no defect (the metal changes)", "Nb through openings in monolayer 1H-WS₂ (the opening changes)", "Nb through sheets with no defect (the sheet changes)"], "method": "Plane-wave PAW DFT in our DFT code, with a smooth cutoff about 330 eV, Gaussian smearing of 0.01 eV, a dipole correction and a search for lower electronic states at each minimum and top. Structures, and every value that names no other method, are from r²SCAN+rVV10 on Γ alone, at its own lattice constant. The values of HSE06+rVV10, rev-vdW-DF2, RPBE are single points at those structures, and not their own minima or saddles. HSE06's rVV10 has our DFT code's own fitted damping. RPBE has no dispersion. Each value under energies includes the change that r²SCAN+rVV10 gave on a Γ-centred 3×3 k-mesh. The periodic cell is neutral, with one guest, and the sheet free-standing, with no substrate, metal film or field. Energies are static, with no zero-point or thermal terms, and with collinear spin and no spin–orbit coupling.", "search": "The learned potential PET-MAD-S 1.6 proposed the structures: it dropped the atom on up to ten spots of each face (or of one, where they're alike) and put it at 16 random places in the sheet, all within 2.4 Å of the cell's middle, and relaxed 11 ways through, of which 3 had their minima relaxed in DFT. The minima and tops given here were then relaxed in r²SCAN+rVV10, with every atom free and the cell fixed, the tops by a climbing elastic band. The atom was also dropped on any of the usual sites that those lacked in r²SCAN+rVV10 itself. The path is the lowest over all those hops, which may be joined through copies by symmetry. Hops that looked far lower than the highest weren't climbed. No path was tried on which the atom stays behind in place of one of the sheet's, so a lower route may exist.", "lab_check": "The barriers are unchecked, as we found no measured one for a metal's passage through a known opening. Against related measurements, mostly on supported sheets or bulk crystals, r²SCAN+rVV10 missed two of our marks. Taking a top under the free atom's energy plus 0.3 eV as passable, it gave 4 of 5 reported outcomes (3 of them inferred with DFT's help), but not the only one that was blocked, Au at bilayer silica. For K on graphene it gave a binding 46% (0.46 eV) stronger, and a height just over 7% lower, than those on graphite, against marks of 25% and 7%. It met our marks on 6 bond lengths in graphene's holes (1.2% off on average; 4 are EXAFS fits of N-doped carbon powders) and on adatoms' sites and magnetism (5 of 6 right, but not Co's site).", "known_errors": "The search can miss a lower path or minimum. A second one, with other random starts and twice the effort, moved 5 of 58 random cases' barriers by over 0.1 eV: one down by 0.4 eV (53%), and four up by 8 to 14%. Another learned potential led DFT to a barrier over 0.1 eV lower in 2 of 27 (by 4 to 5%), and to such a deeper minimum in 1 of 28 (by 7% of its binding). Cells about twice as large moved 10 barriers by 0.05 eV on average (1.5% of their mean, but 45% of the smallest), and their binding energies by up to 7%, though the cases that depend most on the k-mesh weren't among them. In 4 cases VASP, on the same structures, differed by up to 0.02 eV in the barrier (at most 8%) and up to 0.13 eV in the binding energy (29% of that one).", "definitions": "A minimum counts if the guest has pulled none of the sheet's atoms from its place, or else only where no other was found. A landing is the lowest such one that an atom dropped from that side relaxed into, which can lie within the sheet, or at which the proposed paths stopped at over 2.1 Å from the middle on that side, if the way from there has the same top. A barrier is the path's top over that landing, so it leaves out the energy to get away again afterwards. The binding energy is the free atom's and the empty sheet's, less that of the deepest minimum that counts, which needn't lie on the path. A height is over the sheet's middle plane, as that lies about the atom. The solid metal is bcc Nb.", "empty_sheet": {"cell": "W27S54", "unstrained_lattice_constant_A": 3.17, "faces_are_alike": true, "widest_straight_channel_radius_to_the_nuclei_A": 1.83, "cell_moment_muB": {"r²SCAN+rVV10": 0.0, "HSE06+rVV10": 0.0, "rev-vdW-DF2": 0.0, "RPBE": 0.0}, "highest_filled_and_lowest_empty_level_from_the_upper_vacuum_eV": {"r²SCAN+rVV10": [-5.95, -3.98], "HSE06+rVV10": [-6.19, -3.83]}}, "free_atom_moment_muB": {"r²SCAN+rVV10": 5.0, "HSE06+rVV10": 5.0, "rev-vdW-DF2": 5.0, "RPBE": 5.0}, "outcome": "A trap lies on the path, out of which the atom has to climb about 4.5 eV in r²SCAN+rVV10, more than the barrier from above. In r²SCAN+rVV10 the cell's moment is 5 μB at the upper landing and 1 at the top, so the barrier assumes that the spin changes freely on the way.", "energies": {"barrier_from_above_eV": {"r²SCAN+rVV10": 2.94, "HSE06+rVV10": 2.56, "rev-vdW-DF2": 2.78, "RPBE": 3.34}, "binding_energy_eV": {"r²SCAN+rVV10": 2.07, "HSE06+rVV10": 2.1, "rev-vdW-DF2": 2.42, "RPBE": 1.6}, "top_over_the_free_atom_eV": {"r²SCAN+rVV10": 0.87, "HSE06+rVV10": 0.46, "rev-vdW-DF2": 0.37, "RPBE": 1.74}, "deepest_minimum_over_the_solid_metal_eV": {"r²SCAN+rVV10": 4.7}, "top_over_the_solid_metal_eV": {"r²SCAN+rVV10": 7.63}}, "agreement": {"barrier_from_above": "The 4 functionals span 0.78 eV (27% of r²SCAN+rVV10's value), and agree on the sign.", "binding_energy": "The 4 functionals span 0.82 eV (40% of r²SCAN+rVV10's value), and agree on the sign.", "top_over_the_free_atom": "The 4 functionals span 1.37 eV (157% of r²SCAN+rVV10's value), and agree on the sign."}, "landing_from_above": {"height_A": 2.99, "nearest_neighbours_A": {"S": [2.4, 2.4, 2.4], "W": [2.99]}, "guest_hirshfeld_moment_muB": 2.89, "guest_bader_charge_e": 0.99, "largest_move_of_a_sheet_atom_A": 0.14, "cell_moment_muB": {"r²SCAN+rVV10": 5.0, "HSE06+rVV10": 5.0, "rev-vdW-DF2": 5.0, "RPBE": 5.0}, "highest_filled_and_lowest_empty_level_from_the_upper_vacuum_eV": {"r²SCAN+rVV10": [-4.26, -3.57], "HSE06+rVV10": [-4.45, -3.44]}}, "top_of_the_path": {"height_A": 0.34, "nearest_neighbours_A": {"S": [2.32, 2.38, 2.5, 2.65, 2.75], "W": [2.52, 2.53, 2.71, 3.25]}, "guest_hirshfeld_moment_muB": 0.2, "guest_bader_charge_e": 1.39, "sheet_bonds_opened": ["S–W from 2.41 to 4.29 Å", "S–W from 2.41 to 3.83 Å"], "sheet_bonds_made": ["S–W from 3.98 to 2.52 Å", "S–W from 3.98 to 2.53 Å"], "largest_move_of_a_sheet_atom_A": 1.52, "cell_moment_muB": {"r²SCAN+rVV10": 1.0, "HSE06+rVV10": 1.0, "rev-vdW-DF2": 1.0, "RPBE": 1.0}, "highest_filled_and_lowest_empty_level_from_the_upper_vacuum_eV": {"r²SCAN+rVV10": [-5.02, -4.55], "HSE06+rVV10": [-5.29, -4.46]}, "energy_of_bending_the_sheet_alone_eV": 8.69}, "lower_minimum_with_an_atom_of_the_sheet_out_of_its_place": {"under_the_deepest_that_counts_eV": 1.63, "height_A": 2.13, "from_the_axis_A": 1.09, "nearest_neighbours_A": {"S": [2.18, 2.56, 2.56], "W": [2.72, 2.72, 3.21]}, "sheet_bonds_opened": ["S–W from 2.41 to 3.95 Å", "S–W from 2.41 to 4.48 Å", "S–W from 2.41 to 4.49 Å"]}, "path": {"about": "From above to below, in r²SCAN+rVV10, without the finer mesh. Energies count from the landing from above, and the images' include the smearing's entropy.", "steps": [{"minimum_eV": 0.0, "height_A": 2.99, "nearest_neighbours_A": {"S": [2.4, 2.4, 2.4], "W": [2.99]}}, {"hop": "not climbed, as it looked far lower than the highest"}, {"minimum_eV": -1.63, "height_A": 2.13, "nearest_neighbours_A": {"S": [2.18, 2.56, 2.56], "W": [2.72, 2.72, 3.21]}}, {"hop": "climbed", "top_eV": 2.84, "images_height_A": [2.13, 2.03, 1.59, 1.2, 1.21, 1.2, 0.81, 0.34, -0.0], "images_eV": [-1.63, -1.15, -0.18, 0.97, 1.84, 1.88, 2.74, 2.84, 2.57], "images_cell_moment_muB": [1.0, 1.0, 1.0, 1.0, 1.0, 1.0, 1.0, 1.0, 1.0]}, {"minimum_eV": 2.57, "height_A": -0.0, "nearest_neighbours_A": {"S": [2.39, 2.39, 2.55, 2.55, 2.62, 2.62], "W": [2.48, 2.57, 2.59, 3.41]}}, {"hop": "a copy of another by symmetry", "top_eV": 2.84, "images_height_A": [0.0, -0.34, -0.81, -1.2, -1.21, -1.2, -1.59, -2.03, -2.13], "images_eV": [2.57, 2.84, 2.74, 1.88, 1.84, 0.97, -0.18, -1.15, -1.63], "images_cell_moment_muB": [1.0, 1.0, 1.0, 1.0, 1.0, 1.0, 1.0, 1.0, 1.0]}, {"minimum_eV": -1.63, "height_A": -2.13, "nearest_neighbours_A": {"S": [2.18, 2.56, 2.56], "W": [2.72, 2.72, 3.21]}}, {"hop": "not climbed, as it looked far lower than the highest"}, {"minimum_eV": 0.0, "height_A": -2.99, "nearest_neighbours_A": {"S": [2.4, 2.4, 2.4], "W": [2.99]}}], "higher_paths_tops_eV": [3.23, 3.51]}, "structures": {"about": "Cartesian positions in Å, from r²SCAN+rVV10, of the guest and of 24 of the sheet's atoms about its way.", "cell": [[14.265, 8.236, 0.0], [-14.265, 8.236, 0.0], [0.0, 0.0, 17.0]], "empty": ["W 4.76 -0.92 0.00", "W 3.17 1.83 0.00", "W 0.00 1.83 0.00", "S 1.59 0.92 1.56", "S 1.59 0.92 -1.56", "S 0.00 3.66 1.56", "S 0.00 3.66 -1.56", "S -1.58 -4.58 1.56", "S -1.59 -4.58 -1.56", "W 0.00 -3.66 0.00", "S 1.58 -4.58 1.56", "S 1.58 -4.58 -1.56", "W -1.58 -0.92 0.00", "S 0.00 -1.83 1.56", "S 0.00 -1.83 -1.56", "W 3.17 -3.66 0.00", "W 1.59 -0.92 0.00", "S 3.17 -1.83 1.56", "S 3.17 -1.83 -1.56", "S -3.17 -1.83 1.56", "S -3.17 -1.83 -1.56", "W -3.17 1.83 0.00", "S -1.58 0.92 1.56", "S -1.58 0.92 -1.56"], "landing_from_above": ["Nb 1.59 -0.91 3.07", "W 4.77 -0.90 0.01", "W 3.19 1.84 0.01", "W -0.02 1.84 0.01", "S 1.59 1.03 1.65", "S 1.58 0.89 -1.50", "S -0.01 3.68 1.56", "S 0.00 3.65 -1.57", "S -1.60 -4.60 1.56", "S -1.58 -4.57 -1.57", "W 0.00 -3.68 0.01", "S 1.58 -4.60 1.58", "S 1.58 -4.57 -1.56", "W -1.60 -0.90 0.01", "S -0.10 -1.89 1.65", "S 0.02 -1.82 -1.50", "W 3.17 -3.68 0.01", "W 1.59 -0.92 0.08", "S 3.27 -1.89 1.66", "S 3.15 -1.82 -1.50", "S -3.20 -1.83 1.56", "S -3.16 -1.83 -1.57", "W -3.17 1.83 0.00", "S -1.60 0.93 1.58", "S -1.58 0.91 -1.56"], "top_of_the_path": ["Nb 0.46 -0.55 0.43", "W 5.15 -1.23 0.00", "W 3.16 2.28 -0.02", "W -0.01 2.09 0.04", "S 1.67 1.27 1.66", "S 1.56 1.07 -1.50", "S 0.00 3.84 1.62", "S -0.02 3.78 -1.62", "S -1.73 -4.68 1.58", "S -1.65 -4.59 -1.54", "W -0.10 -3.73 0.09", "S 1.58 -4.58 1.59", "S 1.54 -4.51 -1.52", "W -1.97 -1.16 0.04", "S -0.41 -2.12 1.91", "S -0.20 -1.88 -1.43", "W 3.19 -3.72 0.02", "W 2.92 -0.20 0.01", "S 3.35 -1.91 1.60", "S 3.36 -1.91 -1.57", "S -3.46 -1.98 1.65", "S -3.39 -1.95 -1.64", "W -3.15 1.77 0.02", "S -1.52 0.81 1.57", "S -1.56 0.82 -1.44"]}, "run_times": ["relaxation with r²SCAN+rVV10 in our DFT code (3 atoms): 5 s on 8 vCPUs (AMD EPYC).", "starting structures, relaxed by the learned potential PET-MAD-S 1.6 (81 atoms): 47 s on 4 vCPUs (AMD EPYC).", "r²SCAN+rVV10 relaxations in our DFT code, with searches for lower electronic states, 14 runs (81 to 82 atoms): 54 to 1,278 s each on 16 vCPUs (AMD EPYC).", "a search for resting places and paths, by the learned potential PET-MAD-S 1.6 (82 atoms): 2,524 s on 8 vCPUs (AMD EPYC).", "r²SCAN+rVV10 climbing elastic band in our DFT code, with a search for lower electronic states at its top, 3 runs (82 atoms): 773 to 1,164 s each on 16 vCPUs (AMD EPYC).", "single points in our DFT code, with searches for lower electronic states, by r²SCAN+rVV10, rev-vdW-DF2, RPBE, 4 runs (1 to 82 atoms): 87 to 661 s each on 16 vCPUs (AMD EPYC).", "HSE06+rVV10 single point in our DFT code, started from r²SCAN+rVV10's, with searches for lower electronic states, 4 runs (1 to 82 atoms): 16 to 44 s each on one H200.", "single points in our DFT code, with searches for lower electronic states, by r²SCAN+rVV10 (81 atoms): 434 s on 16 vCPUs (Intel Xeon).", "r²SCAN+rVV10 relaxation of the solid metal in our DFT code (1 atoms): 13 s on 8 vCPUs (AMD EPYC)."]}